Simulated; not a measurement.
{"series": "Hyperfine couplings: oxygen vacancies in amorphous In–Ga–Zn oxides in which Zn is 1/2 of the cations", "what_changes": "how much of the rest is Ga, in place of In, and the rate of cooling where the members' names differ in it", "about": "These values are gathered from the members' own records, and the series may have further members that aren't given here. A pair of members is compared in the methods that have both. The methods disagree on it if two put it in opposite orders, each by more than any stated margin, and it's otherwise too close to tell if one is within that margin. Signs are counted likewise. A percentage is null where the mean size is within the margin. Agreement between methods doesn't show that they're right.", "quantities": [{"quantity": "the mean over a film of the standard deviation of the whole ESR pattern at charge +1, in mT", "methods_and_checks": ["Plane-wave PAW DFT in VASP 6.6.1, with the potentials In_d, Ga_d_GW, Zn, O and H, at 450 eV, in a periodic amorphous cell of about 72 metal atoms, made self-consistent at the one k-point (¼, ¼, ¼). Each run begins with a rough one in PBEsol, which in a charged cell gives a BRMIX warning, as it starts from neutral atoms. Every run is a single point at a structure that r²SCAN relaxed in our DFT code, in a cell that a learned potential had quenched. A defect's structure is a minimum from a search about one site. It needn't be the lowest there, nor its charge the stable one. The cell has one defect for about 100 O, and a uniform background cancels any charge. Its O are matched to the perfect film's by the least movement, which also names any vacant site, and a distance from the defect is from the nearest of that site and its H. r²SCAN and LAK are meta-GGAs, and HSE06 is a screened hybrid. A hyperfine coupling, as ESR or ENDOR sees it, is between the cell's one unpaired electron and a nucleus, with the atoms at rest, scalar relativity and no spin–orbit coupling. It has an isotropic (Fermi contact) part and a dipolar one, and its principal values include both. The core's polarisation is included for O, and left out for the metals. The nuclear g-factors are 5.586 for ¹H, −0.758 for ¹⁷O, 1.231 for ¹¹⁵In, 1.344 for ⁶⁹Ga and 0.350 for ⁶⁷Zn, from PySCF's table. An atom's spin is that within its own sphere, so the atoms' spins add up to less than one, and H's small sphere holds only about 37% of a neutral H atom's. The spread is the share of the atoms over which the spin lies, by the participation ratio of their spins' sizes. The pattern's standard deviation is that in field of all the ESR lines together, resolved splittings included, from the couplings of all the cell's In, Ga and H, taken as those isotopes, over all directions, at a g of 2 and in a much greater field. It isn't one line's width, and where one nucleus gives most of it, ESR may see separate lines. In, Ga and Zn count as bonded to O within 2.65, 2.35 and 2.5 Å, and to H within 2.45, 2.2 and 2.25, and H to O within 1.3. Such a form is almost never the stable one, and many sites have none. Of about 2,100, 99% lay over the mean of the two neighbouring charges in HSE06, and a neutral H atom by 1.7 to 3.2 eV. In eight small radicals in r²SCAN, each element's largest principal values were on average within 3% of those of PySCF with all electrons. In another, whose spin lies in a p orbital of O, r²SCAN's isotropic part there was 50% too large, and HSE06's 4%. At a Zn with spin in its d shell, the core's term that is left out can exceed the isotropic coupling. In six defects' cells in r²SCAN, four k-points moved the largest isotropic coupling by at most 3%, though in three the gap closed, so a larger cell, which wasn't tried, might not hold the electron so. LAK's and HSE06's values are at r²SCAN's structure, and would differ at their own. No second code has repeated a film. Against the largest principal values at ten nuclei, of interstitial Zn in ZnSe, H in CaF₂, muonium in MgO and the radicals ZnH, GaO and InO, HSE06's median miss was 5%, with eight within 30%, which passes our bars of 15% and three quarters. r²SCAN's was 5%, and LAK's 6%. But the only Ga and In among them, in GaO and InO, were 46 and 68% too small in HSE06, 30 and 44% in r²SCAN, and 10 and 12% in LAK. We found no measured coupling of a vacancy, or in a film. Sites with no such form, which can be most of them, give no value. Two sites that lead to one form count once, and a quantity is over those that have it in all its methods. The methods share their atoms, so they can agree on a difference that is only the sample's scatter."], "members": [{"member": "In:Ga:Zn = 1:0:1, cooled at 10 K/ps", "note": "Over 17 values, with a standard error of about 37.4. In 14, the form is shallow in r²SCAN, and may ionise in a larger cell. In 1, the form lies over another that a wider search found at its site. In 1, the form relaxes to another structure in HSE06.", "r²SCAN": 239.7, "LAK": 245.5, "HSE06": 264.1}, {"member": "In:Ga:Zn = 5:1:6, cooled at 10 K/ps", "note": "Over 20 values, with a standard error of about 31.2. In 14, the form is shallow in r²SCAN, and may ionise in a larger cell. In 1, the form is a separate and much higher structure. In 1, the form relaxes to another structure in HSE06. In 1, the form lies over another that a wider search found at its site.", "r²SCAN": 182.2, "LAK": 188.4, "HSE06": 199.8}, {"member": "In:Ga:Zn = 2:1:3, cooled at 10 K/ps", "note": "Over 17 values, with a standard error of about 37.5. In 9, the form is shallow in r²SCAN, and may ionise in a larger cell. In 1, the form is a separate and much higher structure. In 3, the form lies over another that a wider search found at its site. In 1, the form relaxes to another structure in HSE06.", "r²SCAN": 236.2, "LAK": 243.4, "HSE06": 257.3}, {"member": "In:Ga:Zn = 1:1:2, cooled at 30 K/ps", "note": "Over 37 values, with a standard error of about 25.6. In 1, the form relaxes to another structure in HSE06. In 7, the form lies over another that a wider search found at its site. In 12, the form is shallow in r²SCAN, and may ionise in a larger cell.", "r²SCAN": 167.1, "LAK": 167.6, "HSE06": 181.0}, {"member": "In:Ga:Zn = 0:1:1, cooled at 10 K/ps", "note": "Over 37 values, with a standard error of about 7.2. In 6, the form lies over another that a wider search found at its site. In 2, the form is shallow in r²SCAN, and may ionise in a larger cell. In 1, the form relaxes to another structure in HSE06.", "r²SCAN": 66.0, "LAK": 67.5, "HSE06": 68.1}], "agreement": {"margin": 53.1, "all methods": {"on_each_member's_sign": {"agree": 5, "disagree": 0}, "on_each_pair's_order": {"agree": 8, "disagree": 0, "too_close_to_tell": 2}}, "LAK against r²SCAN": {"on_each_member's_sign": {"agree": 5, "disagree": 0}, "on_each_pair's_order": {"agree": 8, "disagree": 0, "too_close_to_tell": 2}, "mean_difference": 4.24, "mean_absolute_difference_as_percent_of_the_mean_size": 2.4, "mean_absolute_difference_in_changes_between_members_as_percent_of_their_mean_size": 4.3}, "HSE06 against r²SCAN": {"on_each_member's_sign": {"agree": 5, "disagree": 0}, "on_each_pair's_order": {"agree": 8, "disagree": 0, "too_close_to_tell": 2}, "mean_difference": 15.8, "mean_absolute_difference_as_percent_of_the_mean_size": 8.9, "mean_absolute_difference_in_changes_between_members_as_percent_of_their_mean_size": 12.4}}}, {"quantity": "the mean over a film of ¹¹⁵In's isotropic coupling at the metal with the most spin at charge +1, in MHz", "methods_and_checks": ["Plane-wave PAW DFT in VASP 6.6.1, with the potentials In_d, Ga_d_GW, Zn, O and H, at 450 eV, in a periodic amorphous cell of about 72 metal atoms, made self-consistent at the one k-point (¼, ¼, ¼). Each run begins with a rough one in PBEsol, which in a charged cell gives a BRMIX warning, as it starts from neutral atoms. Every run is a single point at a structure that r²SCAN relaxed in our DFT code, in a cell that a learned potential had quenched. A defect's structure is a minimum from a search about one site. It needn't be the lowest there, nor its charge the stable one. The cell has one defect for about 100 O, and a uniform background cancels any charge. Its O are matched to the perfect film's by the least movement, which also names any vacant site, and a distance from the defect is from the nearest of that site and its H. r²SCAN and LAK are meta-GGAs, and HSE06 is a screened hybrid. A hyperfine coupling, as ESR or ENDOR sees it, is between the cell's one unpaired electron and a nucleus, with the atoms at rest, scalar relativity and no spin–orbit coupling. It has an isotropic (Fermi contact) part and a dipolar one, and its principal values include both. The core's polarisation is included for O, and left out for the metals. The nuclear g-factors are 5.586 for ¹H, −0.758 for ¹⁷O, 1.231 for ¹¹⁵In, 1.344 for ⁶⁹Ga and 0.350 for ⁶⁷Zn, from PySCF's table. An atom's spin is that within its own sphere, so the atoms' spins add up to less than one, and H's small sphere holds only about 37% of a neutral H atom's. The spread is the share of the atoms over which the spin lies, by the participation ratio of their spins' sizes. The pattern's standard deviation is that in field of all the ESR lines together, resolved splittings included, from the couplings of all the cell's In, Ga and H, taken as those isotopes, over all directions, at a g of 2 and in a much greater field. It isn't one line's width, and where one nucleus gives most of it, ESR may see separate lines. In, Ga and Zn count as bonded to O within 2.65, 2.35 and 2.5 Å, and to H within 2.45, 2.2 and 2.25, and H to O within 1.3. Such a form is almost never the stable one, and many sites have none. Of about 2,100, 99% lay over the mean of the two neighbouring charges in HSE06, and a neutral H atom by 1.7 to 3.2 eV. In eight small radicals in r²SCAN, each element's largest principal values were on average within 3% of those of PySCF with all electrons. In another, whose spin lies in a p orbital of O, r²SCAN's isotropic part there was 50% too large, and HSE06's 4%. At a Zn with spin in its d shell, the core's term that is left out can exceed the isotropic coupling. In six defects' cells in r²SCAN, four k-points moved the largest isotropic coupling by at most 3%, though in three the gap closed, so a larger cell, which wasn't tried, might not hold the electron so. LAK's and HSE06's values are at r²SCAN's structure, and would differ at their own. No second code has repeated a film. Against the largest principal values at ten nuclei, of interstitial Zn in ZnSe, H in CaF₂, muonium in MgO and the radicals ZnH, GaO and InO, HSE06's median miss was 5%, with eight within 30%, which passes our bars of 15% and three quarters. r²SCAN's was 5%, and LAK's 6%. But the only Ga and In among them, in GaO and InO, were 46 and 68% too small in HSE06, 30 and 44% in r²SCAN, and 10 and 12% in LAK. We found no measured coupling of a vacancy, or in a film. Sites with no such form, which can be most of them, give no value. Two sites that lead to one form count once, and a quantity is over those that have it in all its methods. The methods share their atoms, so they can agree on a difference that is only the sample's scatter."], "members": [{"member": "In:Ga:Zn = 1:0:1, cooled at 10 K/ps", "note": "Over 14 values, with a standard error of about 332. In 12, the form is shallow in r²SCAN, and may ionise in a larger cell.", "r²SCAN": 2711.0, "LAK": 2801.0, "HSE06": 2988.0}, {"member": "In:Ga:Zn = 5:1:6, cooled at 10 K/ps", "note": "Over 11 values, with a standard error of about 298. In 7, the form is shallow in r²SCAN, and may ionise in a larger cell. In 1, the form is a separate and much higher structure. In 1, the form relaxes to another structure in HSE06.", "r²SCAN": 2663.0, "LAK": 2804.0, "HSE06": 2939.0}, {"member": "In:Ga:Zn = 2:1:3, cooled at 10 K/ps", "note": "Over 10 values, with a standard error of about 289. In 5, the form is shallow in r²SCAN, and may ionise in a larger cell. In 2, the form lies over another that a wider search found at its site. In 1, the form relaxes to another structure in HSE06.", "r²SCAN": 3309.0, "LAK": 3433.0, "HSE06": 3615.0}, {"member": "In:Ga:Zn = 1:1:2, cooled at 30 K/ps", "note": "Over 15 values, with a standard error of about 321. In 3, the form lies over another that a wider search found at its site. In 4, the form is shallow in r²SCAN, and may ionise in a larger cell.", "r²SCAN": 3074.0, "LAK": 3137.0, "HSE06": 3374.0}], "agreement": {"margin": 469.0, "all methods": {"on_each_member's_sign": {"agree": 4, "disagree": 0}, "on_each_pair's_order": {"agree": 2, "disagree": 0, "too_close_to_tell": 4}}, "LAK against r²SCAN": {"on_each_member's_sign": {"agree": 4, "disagree": 0}, "on_each_pair's_order": {"agree": 2, "disagree": 0, "too_close_to_tell": 4}, "mean_difference": 104.0, "mean_absolute_difference_as_percent_of_the_mean_size": 3.6, "mean_absolute_difference_in_changes_between_members_as_percent_of_their_mean_size": null}, "HSE06 against r²SCAN": {"on_each_member's_sign": {"agree": 4, "disagree": 0}, "on_each_pair's_order": {"agree": 2, "disagree": 0, "too_close_to_tell": 4}, "mean_difference": 290.0, "mean_absolute_difference_as_percent_of_the_mean_size": 9.9, "mean_absolute_difference_in_changes_between_members_as_percent_of_their_mean_size": null}}}, {"quantity": "the mean over a film of ⁶⁷Zn's isotropic coupling at the metal with the most spin at charge +1, in MHz", "methods_and_checks": ["Plane-wave PAW DFT in VASP 6.6.1, with the potentials In_d, Ga_d_GW, Zn, O and H, at 450 eV, in a periodic amorphous cell of about 72 metal atoms, made self-consistent at the one k-point (¼, ¼, ¼). Each run begins with a rough one in PBEsol, which in a charged cell gives a BRMIX warning, as it starts from neutral atoms. Every run is a single point at a structure that r²SCAN relaxed in our DFT code, in a cell that a learned potential had quenched. A defect's structure is a minimum from a search about one site. It needn't be the lowest there, nor its charge the stable one. The cell has one defect for about 100 O, and a uniform background cancels any charge. Its O are matched to the perfect film's by the least movement, which also names any vacant site, and a distance from the defect is from the nearest of that site and its H. r²SCAN and LAK are meta-GGAs, and HSE06 is a screened hybrid. A hyperfine coupling, as ESR or ENDOR sees it, is between the cell's one unpaired electron and a nucleus, with the atoms at rest, scalar relativity and no spin–orbit coupling. It has an isotropic (Fermi contact) part and a dipolar one, and its principal values include both. The core's polarisation is included for O, and left out for the metals. The nuclear g-factors are 5.586 for ¹H, −0.758 for ¹⁷O, 1.231 for ¹¹⁵In, 1.344 for ⁶⁹Ga and 0.350 for ⁶⁷Zn, from PySCF's table. An atom's spin is that within its own sphere, so the atoms' spins add up to less than one, and H's small sphere holds only about 37% of a neutral H atom's. The spread is the share of the atoms over which the spin lies, by the participation ratio of their spins' sizes. The pattern's standard deviation is that in field of all the ESR lines together, resolved splittings included, from the couplings of all the cell's In, Ga and H, taken as those isotopes, over all directions, at a g of 2 and in a much greater field. It isn't one line's width, and where one nucleus gives most of it, ESR may see separate lines. In, Ga and Zn count as bonded to O within 2.65, 2.35 and 2.5 Å, and to H within 2.45, 2.2 and 2.25, and H to O within 1.3. Such a form is almost never the stable one, and many sites have none. Of about 2,100, 99% lay over the mean of the two neighbouring charges in HSE06, and a neutral H atom by 1.7 to 3.2 eV. In eight small radicals in r²SCAN, each element's largest principal values were on average within 3% of those of PySCF with all electrons. In another, whose spin lies in a p orbital of O, r²SCAN's isotropic part there was 50% too large, and HSE06's 4%. At a Zn with spin in its d shell, the core's term that is left out can exceed the isotropic coupling. In six defects' cells in r²SCAN, four k-points moved the largest isotropic coupling by at most 3%, though in three the gap closed, so a larger cell, which wasn't tried, might not hold the electron so. LAK's and HSE06's values are at r²SCAN's structure, and would differ at their own. No second code has repeated a film. Against the largest principal values at ten nuclei, of interstitial Zn in ZnSe, H in CaF₂, muonium in MgO and the radicals ZnH, GaO and InO, HSE06's median miss was 5%, with eight within 30%, which passes our bars of 15% and three quarters. r²SCAN's was 5%, and LAK's 6%. But the only Ga and In among them, in GaO and InO, were 46 and 68% too small in HSE06, 30 and 44% in r²SCAN, and 10 and 12% in LAK. We found no measured coupling of a vacancy, or in a film. Sites with no such form, which can be most of them, give no value. Two sites that lead to one form count once, and a quantity is over those that have it in all its methods. The methods share their atoms, so they can agree on a difference that is only the sample's scatter."], "members": [{"member": "In:Ga:Zn = 5:1:6, cooled at 10 K/ps", "note": "Over 4 values, with a standard error of about 27. In 4, the form is shallow in r²SCAN, and may ionise in a larger cell.", "r²SCAN": 192.0, "LAK": 193.0, "HSE06": 200.0}, {"member": "In:Ga:Zn = 1:1:2, cooled at 30 K/ps", "note": "Over 4 values, with a standard error of about 33. In 1, the form lies over another that a wider search found at its site. In 3, the form is shallow in r²SCAN, and may ionise in a larger cell.", "r²SCAN": 268.0, "LAK": 278.0, "HSE06": 284.0}, {"member": "In:Ga:Zn = 0:1:1, cooled at 10 K/ps", "note": "Over 9 values, with a standard error of about 45. In 1, the form is shallow in r²SCAN, and may ionise in a larger cell. In 2, the form lies over another that a wider search found at its site.", "r²SCAN": 357.0, "LAK": 355.0, "HSE06": 364.0}], "agreement": {"margin": 64.0, "all methods": {"on_each_member's_sign": {"agree": 3, "disagree": 0}, "on_each_pair's_order": {"agree": 3, "disagree": 0}}, "LAK against r²SCAN": {"on_each_member's_sign": {"agree": 3, "disagree": 0}, "on_each_pair's_order": {"agree": 3, "disagree": 0}, "mean_difference": 3.0, "mean_absolute_difference_as_percent_of_the_mean_size": 1.6, "mean_absolute_difference_in_changes_between_members_as_percent_of_their_mean_size": 7.3}, "HSE06 against r²SCAN": {"on_each_member's_sign": {"agree": 3, "disagree": 0}, "on_each_pair's_order": {"agree": 3, "disagree": 0}, "mean_difference": 10.3, "mean_absolute_difference_as_percent_of_the_mean_size": 3.8, "mean_absolute_difference_in_changes_between_members_as_percent_of_their_mean_size": 5.5}}}, {"quantity": "the mean over a film of ⁶⁹Ga's isotropic coupling at the metal with the most spin at charge +1, in MHz", "methods_and_checks": ["Plane-wave PAW DFT in VASP 6.6.1, with the potentials In_d, Ga_d_GW, Zn, O and H, at 450 eV, in a periodic amorphous cell of about 72 metal atoms, made self-consistent at the one k-point (¼, ¼, ¼). Each run begins with a rough one in PBEsol, which in a charged cell gives a BRMIX warning, as it starts from neutral atoms. Every run is a single point at a structure that r²SCAN relaxed in our DFT code, in a cell that a learned potential had quenched. A defect's structure is a minimum from a search about one site. It needn't be the lowest there, nor its charge the stable one. The cell has one defect for about 100 O, and a uniform background cancels any charge. Its O are matched to the perfect film's by the least movement, which also names any vacant site, and a distance from the defect is from the nearest of that site and its H. r²SCAN and LAK are meta-GGAs, and HSE06 is a screened hybrid. A hyperfine coupling, as ESR or ENDOR sees it, is between the cell's one unpaired electron and a nucleus, with the atoms at rest, scalar relativity and no spin–orbit coupling. It has an isotropic (Fermi contact) part and a dipolar one, and its principal values include both. The core's polarisation is included for O, and left out for the metals. The nuclear g-factors are 5.586 for ¹H, −0.758 for ¹⁷O, 1.231 for ¹¹⁵In, 1.344 for ⁶⁹Ga and 0.350 for ⁶⁷Zn, from PySCF's table. An atom's spin is that within its own sphere, so the atoms' spins add up to less than one, and H's small sphere holds only about 37% of a neutral H atom's. The spread is the share of the atoms over which the spin lies, by the participation ratio of their spins' sizes. The pattern's standard deviation is that in field of all the ESR lines together, resolved splittings included, from the couplings of all the cell's In, Ga and H, taken as those isotopes, over all directions, at a g of 2 and in a much greater field. It isn't one line's width, and where one nucleus gives most of it, ESR may see separate lines. In, Ga and Zn count as bonded to O within 2.65, 2.35 and 2.5 Å, and to H within 2.45, 2.2 and 2.25, and H to O within 1.3. Such a form is almost never the stable one, and many sites have none. Of about 2,100, 99% lay over the mean of the two neighbouring charges in HSE06, and a neutral H atom by 1.7 to 3.2 eV. In eight small radicals in r²SCAN, each element's largest principal values were on average within 3% of those of PySCF with all electrons. In another, whose spin lies in a p orbital of O, r²SCAN's isotropic part there was 50% too large, and HSE06's 4%. At a Zn with spin in its d shell, the core's term that is left out can exceed the isotropic coupling. In six defects' cells in r²SCAN, four k-points moved the largest isotropic coupling by at most 3%, though in three the gap closed, so a larger cell, which wasn't tried, might not hold the electron so. LAK's and HSE06's values are at r²SCAN's structure, and would differ at their own. No second code has repeated a film. Against the largest principal values at ten nuclei, of interstitial Zn in ZnSe, H in CaF₂, muonium in MgO and the radicals ZnH, GaO and InO, HSE06's median miss was 5%, with eight within 30%, which passes our bars of 15% and three quarters. r²SCAN's was 5%, and LAK's 6%. But the only Ga and In among them, in GaO and InO, were 46 and 68% too small in HSE06, 30 and 44% in r²SCAN, and 10 and 12% in LAK. We found no measured coupling of a vacancy, or in a film. Sites with no such form, which can be most of them, give no value. Two sites that lead to one form count once, and a quantity is over those that have it in all its methods. The methods share their atoms, so they can agree on a difference that is only the sample's scatter."], "members": [{"member": "In:Ga:Zn = 5:1:6, cooled at 10 K/ps", "note": "Over 5 values, with a standard error of about 321. In 3, the form is shallow in r²SCAN, and may ionise in a larger cell. In 1, the form lies over another that a wider search found at its site.", "r²SCAN": 1237.0, "LAK": 1307.0, "HSE06": 1306.0}, {"member": "In:Ga:Zn = 2:1:3, cooled at 10 K/ps", "note": "Over 6 values, with a standard error of about 188. In 1, the form is a separate and much higher structure. In 3, the form is shallow in r²SCAN, and may ionise in a larger cell. In 1, the form lies over another that a wider search found at its site.", "r²SCAN": 1283.0, "LAK": 1347.0, "HSE06": 1312.0}, {"member": "In:Ga:Zn = 1:1:2, cooled at 30 K/ps", "note": "Over 18 values, with a standard error of about 101. In 1, the form relaxes to another structure in HSE06. In 5, the form is shallow in r²SCAN, and may ionise in a larger cell. In 3, the form lies over another that a wider search found at its site.", "r²SCAN": 1362.0, "LAK": 1400.0, "HSE06": 1396.0}, {"member": "In:Ga:Zn = 0:1:1, cooled at 10 K/ps", "note": "Over 28 values, with a standard error of about 171. In 4, the form lies over another that a wider search found at its site. In 1, the form is shallow in r²SCAN, and may ionise in a larger cell. In 1, the form relaxes to another structure in HSE06.", "r²SCAN": 2038.0, "LAK": 2094.0, "HSE06": 2104.0}], "agreement": {"margin": 454.0, "all methods": {"on_each_member's_sign": {"agree": 4, "disagree": 0}, "on_each_pair's_order": {"agree": 3, "disagree": 0, "too_close_to_tell": 3}}, "LAK against r²SCAN": {"on_each_member's_sign": {"agree": 4, "disagree": 0}, "on_each_pair's_order": {"agree": 3, "disagree": 0, "too_close_to_tell": 3}, "mean_difference": 57.0, "mean_absolute_difference_as_percent_of_the_mean_size": 3.9, "mean_absolute_difference_in_changes_between_members_as_percent_of_their_mean_size": null}, "HSE06 against r²SCAN": {"on_each_member's_sign": {"agree": 4, "disagree": 0}, "on_each_pair's_order": {"agree": 3, "disagree": 0, "too_close_to_tell": 3}, "mean_difference": 49.5, "mean_absolute_difference_as_percent_of_the_mean_size": 3.3, "mean_absolute_difference_in_changes_between_members_as_percent_of_their_mean_size": null}}}]}